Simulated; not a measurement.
{"formula": "Sm2S3", "space_group": "Pnma", "property": "electric field gradients and quadrupole couplings", "method": {"name": "r²SCAN", "program": "our DFT code", "known_error": "In our tests on 74 crystals, 83 quadrupole couplings of various elements lay typically 10% from the measured ones, and within 25% four times in five, though small ones can be far off."}, "notes": ["The gradients are for atoms at rest. Vzz is the tensor's principal value of largest size. A coupling is the size of eQVzz/h, for the isotope's tabulated quadrupole moment Q (Stone, IAEA, INDC(NDS)-0833, 2021). A site's number counts its element's sites in the structure's order.", "Any hyperfine field from the 4f moments of Sm is left out.", "The remaining notes are on the crystal's structure and ground state.", "Sm is calculated as trivalent, with its 4f electrons held in the core, so their moment and levels are left out. Its PAW file is pslibrary's, regenerated with an added f projector that was set by agreement with VASP.", "Sm's empty 4f level may really lie below the conduction band, and narrow the gap."], "caution": "Some of these results are doubtful; see the notes after them.", "values": {"sites": {"Sm1": {"Vzz_1e21_V_per_m2": null}, "Sm2": {"Vzz_1e21_V_per_m2": null}, "S1": {"Vzz_1e21_V_per_m2": -3.95, "asymmetry": 0.3, "Vzz_axis": "along b", "isotope": "33S", "quadrupole_coupling_size_MHz": 6.63, "highest_NQR_line_MHz": 3.36}, "S2": {"Vzz_1e21_V_per_m2": 3.69, "asymmetry": 0.92, "Vzz_axis": "along b", "isotope": "33S", "quadrupole_coupling_size_MHz": 6.2, "highest_NQR_line_MHz": 3.51}, "S3": {"Vzz_1e21_V_per_m2": -2.86, "asymmetry": 0.78, "Vzz_axis": "towards a neighbouring Sm", "isotope": "33S", "quadrupole_coupling_size_MHz": 4.8, "highest_NQR_line_MHz": 2.63}}}, "structure": {"cell": {"a": 7.426, "b": 3.986, "c": 15.479}, "sites": [["Sm", "4c", 0.143, 0.25, 0.2043], ["Sm", "4c", 0.2652, 0.25, 0.9565], ["S", "4c", 0.0099, 0.25, 0.3916], ["S", "4c", 0.1482, 0.25, 0.7813], ["S", "4c", 0.3749, 0.25, 0.5675]], "relaxed_in": "r²SCAN", "starting_structure": "a calculated one from the Materials Project"}, "ground_state": {"method": "r²SCAN", "program": "our DFT code", "energy_above_hull_meV_per_atom": 0, "magnetic_order_without_4f_moments": "none"}, "notes_on_the_results": {"notes": ["In 10²¹ V/m², Vzz comes out as −8.55 (asymmetry 0.19) at Sm1 and −7.03 (asymmetry 0.34) at Sm2. That isn't given as a value, since the 4f electrons are frozen as a round shell, which leaves out their own gradient.", "By Löwdin's projections, S1's p orbital along the axis of Vzz holds 1.64 electrons, and the two across it 1.58 each on average; S2's p orbital along the axis of Vzz holds 1.55 electrons, and the two across it 1.61 each on average; S3's p orbital along the axis of Vzz holds 1.63 electrons, and the two across it 1.57 each on average. These counts move charge from anions to cations, so they compare only between sites with like neighbours, and to about 0.03 electron. In our tests an imbalance of under 0.2 electron followed the gradient poorly.", "Where the asymmetry is near 1, Vzz's sign and axis say little.", "The remaining notes are on the crystal's structure and ground state.", "Learned potentials relaxed some other structures of this formula and put them higher, and DFT didn't calculate them, so one may still be lower.", "At its size, the gap in r²SCAN is typically 20 to 40% too narrow, by our tests, and can be under half the real one."]}, "run_times": {"this_property": ["Our DFT code, r²SCAN single point with electric field gradients (20 atoms, 100 k-points): 18 s on 4 vCPUs (AMD EPYC).", "Our DFT code, r²SCAN single point (20 atoms, 100 k-points): 40 s on 4 vCPUs (AMD EPYC).", "Together these used 3.9 vCPU-minutes."]}}